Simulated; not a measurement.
{"formula": "Y2Ge2O7", "space_group": "Fd-3m", "property": "point defect", "of": {"defect": "Ge vacancy"}, "method": {"name": "r²SCAN supercell at one k-point, searched from several starting structures in PBEsol, corrected for its size, and set against HSE06's band edges", "program": "VASP 6.6.1, with our DFT code for the band edges and the permittivity, and pydefect 0.10.1 for the correction", "known_error": "This sort of defect wasn't checked systematically, but donors' levels deeper than 0.1 eV were 0.4 eV from measured ones on average, and anion vacancies' 0.6 eV, and localised holes were up to 0.8 eV too deep; formation energies were 0.5 eV off for Schottky and Frenkel pairs, nearly all in halides, and a like calculation of neutral oxygen vacancies was 0.8 eV off."}, "notes": ["At a charge of −2 or above, the vacancy's holes can bond the anions around it in many ways. So further starting structures brought those anions together, or moved one towards the empty site. The most promising new structures, if any, were also relaxed in r²SCAN, and count where it finds them clearly lower. A still lower one isn't ruled out.", "The remaining notes are on the crystal's structure and ground state.", "The gap in r²SCAN is typically 20 to 30% too narrow, by our tests."], "caution": "Some of these results are doubtful; see the notes after them.", "structure": {"origin_choice": 2, "cell": {"a": 9.915}, "sites": [["Y", "16c", 0, 0, 0], ["Ge", "16d", 0.5, 0.5, 0.5], ["O", "8a", 0.125, 0.125, 0.125], ["O", "48f", 0.4236, 0.125, 0.125]], "relaxed_in": "r²SCAN", "starting_structure": "a calculated one from the Materials Project"}, "values": {"host_band_gap_eV": 5.19, "stable_charges": null, "transition_levels": [{"charges": "-2/-3", "above_valence_band_eV": null, "below_conduction_band_eV": null}, {"charges": "-3/-4", "above_valence_band_eV": 2.67, "below_conduction_band_eV": 2.52, "kind": "hole localised at the defect"}], "formation_energy_with_fermi_level_at_valence_band_top_eV": {"+3": 3.45, "0": 7.19, "-2": null, "-3": 14.23, "-4": 16.9}, "formation_energy_with_fermi_level_in_mid_gap_eV": 6.45, "growth_for_these_energies": {"favours_the_defect": "most", "chemical_potentials_from_elements_at_0_K_eV": {"Ge": -3.79}, "in_equilibrium_with": ["O₂ gas at 1000 K and 1 bar", "solid Y₂GeO₅ from the Materials Project"]}, "opposite_growth": {"chemical_potentials_from_elements_at_0_K_eV": {"Ge": 0.0}, "in_equilibrium_with": ["elemental Ge"], "adds_to_formation_energy_eV": 3.79}, "unpaired_electrons": {"-3": 1, "-4": 0}, "capture_of_a_carrier": {"charge_before": -3, "captures": "electron", "zero_phonon_line_eV": 2.52, "relaxation_energy_eV": 1.17, "mean_phonon_energy_meV": 56, "huang_rhys_factor": 20.7, "classical_barrier_to_nonradiative_capture_eV": 0.39, "emission_peak_if_radiative_eV": 1.35, "emission_width_at_300_K_eV": 0.68}}, "ground_state": {"method": "r²SCAN", "program": "our DFT code", "energy_above_hull_meV_per_atom": 0, "magnetic_order": "none"}, "notes_on_the_results": {"notes": ["Charges from +4 to −4 were calculated, in a supercell of 88 atoms whose images lie 9.9 Å apart. There, at one mean-value k-point, away from Γ, VASP relaxed 67 defect structures with PBEsol, and then, with r²SCAN, the best at each charge that the defect held. A relaxation stops, often at its first step in the second functional, once it is predicted to gain under 4 meV more in the first or 8 meV in the second, and that gain is counted. One that runs out of steps may have up to 50 meV left. The size correction (after Kumagai and Oba) uses a static permittivity of 16.7.", "Aligned by the mean electrostatic potential, HSE06's valence-band top lies 0.81 eV below r²SCAN's, and its conduction-band bottom 0.31 eV above r²SCAN's, whose gap is 4.07 eV with the supercell's settings. Unless it is said below, a deep level stays put while those edges move, so its depth changes by that edge's shift.", "The level (−2/−3) isn't given: a further hole may well be held like the one before it, but this method can't show how deeply. At the level (−3/−4) the hole is localised on a single O (one with 1 Ge and 2 Y neighbours). Its energy is taken from the orbital that it empties, in the distorted cell with that orbital filled, since r²SCAN would spread it out, and moves with the valence-band top from r²SCAN to HSE06.", "At a charge of −4, its 6 nearest O (at first 1.91 Å away) move about 0.2 Å outwards. At a charge of 0, one O atom nearby moves 1.7 Å, into the empty site, and then has 2 O at 1.45 Å. At a charge of +3, with one unpaired electron and 72% of the atoms' spin on two O, one O atom nearby moves 1.8 Å, into the empty site, and then has 2 O at 1.43 to 1.45 Å, while one other O atom moves 0.9 Å, and 5 atoms have between them formed 3 O–O bonds of 1.37 to 1.45 Å. At a charge of −3 the defect has the localised hole. 70% of its orbital is on one O, with 13% in all on two more O nearby. The first O's bond to Ge, of 1.81 Å, lengthens by 0.09 Å, and its 2 bonds to Y, of 2.21 Å, lengthen by 0.16 Å.", "At a charge of −3 the defect can capture an electron from the conduction-band bottom, which frees 2.52 eV. The atoms then move, by 2.5 amu^½ Å in mass-weighted distance, and give 1.17 eV to phonons, so the emission peaks at 1.35 eV. Of that relaxation, 0.39 eV is the correction for the cell's size, mostly for the ions' polarisation beyond it. The motion and its forces are only those within the cell. By the forces that set off that motion, the phonons' mean energy is 56 meV, and so the Huang–Rhys factor is 21. That makes the band 0.60 eV wide at half its height in the cold, and 0.68 eV at 300 K. The two states' parabolas cross 0.39 eV up, which is the classical barrier to capture without light. Any error in HSE06's gap passes into these energies. Stiff modes rule the phonons' mean energy, so the Huang–Rhys factor is a lower bound. In our tests in GaN, this method's emission peaks were 0.15 to 0.9 eV too low.", "These further numbers aren't settled. States at a charge of +4, +2, +1 and −2 aren't counted, since this method can't put a further, loosely held hole on the same footing as the trapped first one. If they are counted, then by r²SCAN's own states, at +4, +3, +2, +1, 0, −1, −2, −3 and −4, without the trapped one, (+4/+3) lies 0.70 eV above the valence-band top, the metastable (+2/+1) lies 1.16 eV above the valence-band top, (+3/+1) lies 1.17 eV above the valence-band top, the metastable (+3/+2) lies 1.17 eV above the valence-band top, (+1/0) lies 1.40 eV above the valence-band top, the metastable (−2/−3) lies 2.28 eV above the valence-band top and (0/−3) lies 2.43 eV above the valence-band top.", "With the Fermi level at the conduction-band bottom, Y on Ge's site and a distant vacancy of Y together cost 2.2 eV less, so there this vacancy may turn into such a pair. By this method a hole also traps itself in the perfect crystal, by 0.53 eV, so no more than the rest of its depth binds it to the defect. Whether a charge more positive than −2 is stable isn't known, since that turns on an energy that this method can't give.", "These numbers aren't settled, and are only for information. The charges that came out stable are +3, 0, −3 and −4. With the Fermi level at the valence-band top, the formation energy came out at 10.00 eV at a charge of −1 and 13.98 eV or less at −2. A bound isn't a run's energy, but that of the next charge with a weakly bound carrier added. Counted from the valence-band top, the runs put the level (+3/0) at 1.25 eV and the level (0/−3) at 2.35 eV.", "O₂ is taken as no richer than at 1000 K and 1 bar, and all else is at 0 K. With the Fermi level less than 0.96 eV below the conduction-band bottom its energy is below zero, so it would form until it had pushed the Fermi level back.", "The size correction reaches 2.6 eV, so the energy at a charge of −4 is less sure. Only the nearest neighbours are listed, so longer bonds may be left out. HSE06 often makes so wide a gap too narrow, by a few tenths of an eV or, in the widest, by over 2 eV, so levels may lie further from one edge or both than is given, and one just inside the true gap may be missed. The edges' error also passes into the formation energies of charged states, and of those with a shallow or localised carrier."]}, "run_times": {"this_property": ["Our DFT code, r²SCAN single point (22 atoms, 4×4×4 k-mesh): 6 s on 4 vCPUs (Intel Xeon 6975P-C).", "Our DFT code, HSE06 single point with band energies, 2 runs (22 atoms, 3×3×3 k-mesh, bands at 1 k-point): 18 to 24 s each on 16 vCPUs (AMD EPYC).", "Our DFT code, r²SCAN single point with band energies (22 atoms, 4×4×4 k-mesh, bands at 4 k-points): 7 s on 4 vCPUs (Intel Xeon 6975P-C).", "Our DFT code, r²SCAN DFPT Γ-point phonons, permittivity and Born charges with their ground state (22 atoms, 4×4×4 k-mesh, further k-points of its own for the field's response): 7.3 min on 4 vCPUs (AMD EPYC 7R43).", "pydefect, finite-size charge corrections, 74 runs: 1 to 6 s each on 4 vCPUs, summing to 3.0 min.", "Its runs, timed or not, include those on the perfect crystal, and any on an element, but not those behind its hull of competing phases."]}}